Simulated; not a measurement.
{"formula": "VNi7As2", "space_group": "I4/mmm", "property": "relaxed structure and formation energy", "method": {"name": "r²SCAN", "program": "dft", "known_error": "On magnetic metals in our tests, it missed measured formation enthalpies by 0.08 eV per atom and volumes by 2% on average. Its competing phases and elements may have used any of our builds. Put on one zero, their energies agreed within 0.13 meV per atom in nine of ten, but about one magnetic run in fifty ended in another state."}, "notes": ["A learned potential took the relaxation's first steps, and DFT finished it. No distortion of lower symmetry was looked for, except any that an order of spins or orbitals brings, so the crystal may be unstable against one.", "The hull is built from a list of measured and predicted phases of these elements, in the same method. Most of those were relaxed by a learned potential and then loosely by DFT, which in a few left the potential's cell as it was.", "In our tests the cohesive energies of 22 transition metals missed by 0.4 eV per atom on average, and a compound carries its elements' errors in proportion.", "The states at the Fermi level are averaged over about 0.1 eV.", "A label such as Ni1 counts that element's sites, in the structure's order.", "The formation energy is relative to bcc V, ferromagnetic fcc Ni and black As (not its usual form).", "Our list of phases has no other structure of this formula, so none was compared.", "r²SCAN can give a metal moments that are too large, or that the real one lacks, and can choose the wrong order."], "caution": "Some of these results are doubtful; see the notes after them.", "structure": {"cell": {"a": 3.58, "c": 19.198}, "sites": [["V", "2a", 0, 0, 0], ["Ni", "2b", 0, 0, 0.5], ["Ni", "4d", 0, 0.5, 0.25], ["Ni", "8g", 0, 0.5, 0.0903], ["As", "4e", 0, 0, 0.3293]], "relaxed_in": "r²SCAN", "before_relaxation": {"source": "a calculated one from the Alexandria database", "space_group": "I4/mmm", "cell": {"a": 3.612, "c": 19.484}, "sites": [["V", "2a", 0, 0, 0], ["Ni", "2b", 0, 0, 0.5], ["Ni", "4d", 0, 0.5, 0.25], ["Ni", "8g", 0, 0.5, 0.0899], ["As", "4e", 0, 0, 0.3293]]}}, "values": {"formation_energy_eV_per_atom": -0.19, "energy_above_hull_meV_per_atom": 49, "cohesive_energy_eV_per_atom": 4.49, "band_gap_eV": 0.0, "states_at_fermi_level_per_eV_per_atom": 0.62, "unenhanced_sommerfeld_coefficient_mJ_per_K2_per_mol_of_atoms": 1.47, "density_g_per_cm3": 8.26, "volume_Å3_per_atom": 12.3, "magnetic_order": "antiferromagnetic", "kind_of_order_is_decided_in_this_method": false, "net_moment_μB_per_formula_unit": 0.0, "dimensions_of_bonding": 3, "is_polar": false, "nearest_neighbours_Å": {"Ni–As": 2.35, "Ni–Ni": 2.49, "V–Ni": 2.49}, "neighbours": {"V": "12 Ni (8 at 2.49 and 4 at 2.53 Å) [cuboctahedron]", "Ni1": "8 Ni at 2.49 Å and 4 V at 2.53 Å [cuboctahedron]", "Ni2": "4 As at 2.35 Å and 6 Ni (4 at 2.53 and 2 at 3.07 Å) [NiAs₄ tetrahedron, angles 99 to 115°]", "Ni3": "2 As at 2.36 Å, 2 V at 2.49 Å and 7 Ni (2 at 2.49, 4 at 2.53 and 1 at 3.07 Å)", "As": "8 Ni (4 at 2.35 and 4 at 2.36 Å) [AsNi₈ cube]"}, "shortest_distances_of_other_pairs_Å": {"V–V": 3.58}, "lowest_mixture_of_other_formulas": [{"formula": "Ni12As5", "space_group": "I4/m", "share_of_atoms": 0.415, "formation_energy_eV_per_atom": -0.224, "structure_is_by_analogy": true}, {"formula": "VNi3", "space_group": "I4/mmm", "share_of_atoms": 0.4, "formation_energy_eV_per_atom": -0.223, "structure_is_from": "the Materials Project"}, {"formula": "Ni11As8", "space_group": "P4_12_12", "share_of_atoms": 0.185, "formation_energy_eV_per_atom": -0.309, "structure_is_from": "the Materials Project"}], "energy_above_that_mixture_meV_per_atom": 49}, "notes_on_the_results": {"notes": ["Through its 4 As, Ni2 shares edges with 6 Ni, and corners with 16 Ni (Ni–As–Ni 99 to 180°). Through its 2 As, Ni3 shares an edge with 1 Ni, and corners with 12 Ni (Ni–As–Ni 65 to 180°). That count leaves out V.", "The magnetic order is undecided, since the lowest states are too close to rank with confidence."]}, "run_times": {"relaxation_and_ground_state": ["The learned potential PET-OMat, first guess at the structure, which DFT may not use (10 atoms): 9 s on 4 vCPUs (Intel Xeon).", "r²SCAN single point, 6 runs (10 atoms): from 10 s (400 k-points, light settings) to 20 s (512 k-points, spin-polarised, light settings) on 4 vCPUs, summing to 91 s.", "r²SCAN single point, 8 runs (spin-polarised): from 10 s (10 atoms, 800 k-points) to 2.7 min (40 atoms, 128 k-points, light settings) on 16 vCPUs, summing to 5.5 min.", "r²SCAN relaxation, 2 runs (spin-polarised): 14 s (10 atoms, 288 k-points, 6 steps) and 68 s (20 atoms, 392 k-points, 5 steps) on 16 vCPUs (AMD EPYC).", "r²SCAN single point with band energies (20 atoms, 392 k-points, bands at 120 k-points, spin-polarised): 59 s on 16 vCPUs (AMD EPYC).", "Together these used 2.2 vCPU-hours."]}}